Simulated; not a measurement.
{"formula": "Ti2Mo4Si5", "space_group": "Ibam", "property": "Bader charges", "method": {"name": "r²SCAN, with Bader's analysis of the density", "program": "our DFT code", "known_error": "In our tests on over 100 crystals, our DFT code's and VASP's mean charges of an element differed by 0.01 e in the median, and by about 0.3 e at most, in perchlorates, where our DFT code's match a calculation with all the electrons."}, "notes": ["Sites are numbered by element in the order of the structure's list, and are given only where an element's atoms differ by 0.05 e or more.", "A Bader charge is not an oxidation state: in a salt it's usually smaller, and in an alloy it also counts how the atoms share the space.", "Our own script averages the atoms' charges, and gives any maximum of the density on a bond between two like atoms of a non-metal or metalloid to those atoms.", "Electrons between the atoms, as in an electride, count as an atom's unless the density has a maximum there."], "values": {"mean_charges_e": {"Ti": 1.37, "Mo": 0.11, "Si": -0.64}, "charges_of_unlike_sites_e": {"Mo1": 0.17, "Mo2": 0.06, "Si1": -0.73, "Si2": -0.41, "Si3": -0.82}, "mean_basin_volumes_Å3": {"Ti": 10.5, "Mo": 15.3, "Si": 15.4}}, "structure": {"cell": {"a": 7.726, "b": 16.352, "c": 5.03}, "sites": [["Ti", "8j", 0.1155, 0.1419, 0], ["Mo", "8g", 0, 0.308, 0.25], ["Mo", "8j", 0.2497, 0.4366, 0], ["Si", "4a", 0, 0, 0.25], ["Si", "8j", 0.0824, 0.5628, 0], ["Si", "8j", 0.2053, 0.7877, 0]], "relaxed_in": "r²SCAN", "starting_structure": "a calculated one from the Open Quantum Materials Database"}, "ground_state": {"method": "r²SCAN", "program": "our DFT code", "energy_above_hull_meV_per_atom": 14, "magnetic_order": "none"}, "run_times": {"this_property": ["Our DFT code, r²SCAN single point with Bader charges (22 atoms, 320 k-points): 33 s on 16 vCPUs (AMD EPYC)."]}}